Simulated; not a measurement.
{"formula": "RbFePuSe3", "space_group": "P2_1/m", "property": "Mössbauer parameters", "of": {"nucleus": "57Fe"}, "method": {"name": "r²SCAN+rVV10", "program": "dft"}, "notes": ["The parameters are for atoms at rest. Velocities are for the γ ray of 14.41 keV. The splitting has the sign of eQVzz, for the excited level's tabulated quadrupole moment Q of +160 mb (Stone, IAEA, INDC(NDS)-0833, 2021).", "The isomer shift is against α-iron, at room temperature, from the density at the nucleus by a straight line that is fitted to the measured shifts of 37 sites. A negative field opposes the moment. The field isn't given as a value for a crystal with a gap, or with O, S, F, Cl or Br, since in high-spin iron(III) salts the functional gives only about 55% of the measured one, and in high-spin iron(II) salts the orbital and dipolar parts, which are left out, can cancel most of it.", "Spin–orbit coupling is left out, which can move the gradients at and beside Pu. In our tests it moved some heavy elements' by next to nothing, and Bi's in Bi₂Se₃ by over half.", "The gradients are those of the magnetic state, whose order, uneven filling of the orbitals or slight distortion can give a site a gradient or an asymmetry that the structure's symmetry forbids.", "The remaining notes are on the crystal's structure and ground state.", "A partly filled 5f shell has several states in r²SCAN, and a calculation can end in one that is up to 0.1 eV per atom above the lowest, with another gap and another ranking of the magnetic orders.", "r²SCAN puts the filled 5f levels of plutonium too high and the empty ones too low, so the real gap may be much wider than r²SCAN's.", "r²SCAN+rVV10 can choose the wrong magnetic order, or give one to a crystal that really has none.", "r²SCAN puts the magnetic metals Cr, Fe and Co too low in energy beside many of their compounds, so this crystal's energy above the hull may be too high."], "caution": "The crystal's structure or ground state is in some doubt; see the notes after the results.", "values": {"sites": {"Fe": {"isomer_shift_mm_per_s": 0.54, "quadrupole_splitting_mm_per_s": -1.09, "Vzz_1e21_V_per_m2": -6.06, "asymmetry": 0.71, "Vzz_axis": "towards a neighbouring Se", "contact_hyperfine_field_T": null, "spin_moment_in_atomic_sphere_μB": 3.31}}}, "structure": {"cell": {"a": 9.486, "b": 4.118, "c": 9.656, "beta": 107.77}, "sites": [["Rb", "2e", 0.197, 0.25, 0.2263], ["Fe", "2e", 0.0684, 0.25, 0.5837], ["Pu", "2e", 0.6669, 0.25, 0.156], ["Se", "2e", 0.1164, 0.25, 0.8451], ["Se", "2e", 0.5446, 0.25, 0.8424], ["Se", "2e", 0.7997, 0.25, 0.4756]], "relaxed_in": "r²SCAN+rVV10", "starting_structure": "a calculated one from the Alexandria database"}, "ground_state": {"method": "r²SCAN+rVV10", "program": "dft", "energy_above_hull_meV_per_atom": 41, "magnetic_order": "antiferromagnetic"}, "notes_on_the_results": {"notes": ["At Fe the calculation gives a contact hyperfine field of −14.2 T.", "By Löwdin's projections, Fe's d orbitals hold 6.49 electrons, and dxy + dx²−y² − (dxz + dyz)/2 − dz² is −0.24, with z along the axis of Vzz. These counts move charge from anions to cations, so they compare only between sites with like neighbours, and to about 0.03 electron. A positive imbalance makes Vzz more positive, but uneven p orbitals, which aren't counted, often outweigh it.", "The remaining notes are on the crystal's structure and ground state.", "The ground state's moments on plutonium are the spins alone, without the orbital moments that spin–orbit coupling brings. The real moments on plutonium, and their order, may be quite different, or they may vanish.", "The ground state's band edges weren't searched for again with spin–orbit coupling, so its gap with that may be too wide."]}, "run_times": {"this_property": ["r²SCAN+rVV10 single point with electric field gradients (24 atoms, 56 k-points, spin-polarised): 9.3 min on 16 vCPUs (Intel Xeon).", "r²SCAN+rVV10 single point (24 atoms, 56 k-points, spin-polarised): 3.0 min on 16 vCPUs (Intel Xeon).", "Together these used 3.3 vCPU-hours."]}}